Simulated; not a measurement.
{"formula": "KMgNpCl6", "space_group": "P-31c", "property": "Mössbauer parameters", "of": {"nucleus": "237Np"}, "method": {"name": "r²SCAN", "program": "dft", "known_error": "In our tests its isomer shifts missed 6 measured ones by 6 mm/s on average, of a range of 92."}, "notes": ["The parameters are for atoms at rest. They are calculated with harder PAW data than usual. Velocities are for the γ ray of 59.54 keV. They are calculated without the U, on the structure and in the magnetic order that r²SCAN+U gave. The coupling is eQVzz, for the ground level's tabulated quadrupole moment Q of +3886 mb (Stone, IAEA, INDC(NDS)-0833, 2021).", "The isomer shift is against NpAl₂, from the density at the nucleus by a straight line that is fitted to the measured shifts of 6 sites. So few sites, of which only one is in a metal, make the known error itself unsure. The one of Np(VI) was missed by 16 mm/s when it was left out of the fit. We haven't compared this nucleus's calculated couplings with measured ones.", "Spin–orbit coupling is left out, which can move the gradients at and beside Np. In our tests it moved some heavy elements' by next to nothing, and Bi's in Bi₂Se₃ by over half.", "The gradients are those of the magnetic state, whose order, uneven filling of the orbitals or slight distortion can give a site a gradient or an asymmetry that the structure's symmetry forbids.", "The remaining notes are on the crystal's structure and ground state.", "The ground state's moments on neptunium are the spins alone, without the orbital moments that spin–orbit coupling brings. The real moments on neptunium, and their order, may be quite different, or they may vanish.", "With spin–orbit coupling a gap in r²SCAN+U is usually too narrow, so it needn't be nearer the real one than the gap without.", "r²SCAN+U can choose the wrong magnetic order, or give one to a crystal that really has none."], "caution": "The crystal's structure or ground state is in some doubt; see the notes after the results.", "values": {"sites": {"Np": {"isomer_shift_mm_per_s": 29, "quadrupole_coupling_mm_per_s": null}}}, "structure": {"cell": {"a": 6.927, "c": 13.251}, "sites": [["K", "2b", 0, 0, 0], ["Mg", "2c", "1/3", "2/3", 0.25], ["Np", "2d", "2/3", "1/3", 0.25], ["Cl", "12i", 0.027, 0.3794, 0.1406]], "relaxed_in": "r²SCAN+U (U = 1 eV on Np)", "starting_structure": "a calculated one from the Alexandria database"}, "ground_state": {"method": "r²SCAN+U", "program": "dft", "energy_above_hull_meV_per_atom": 45, "magnetic_order": "ferromagnetic", "kind_of_order_is_decided_in_this_method": false}, "notes_on_the_results": {"notes": ["At Np the calculation gives a quadrupole coupling eQVzz of +36.03 mm/s, from Vzz = +18.4 along c and η = 0, with Vzz in 10²¹ V/m².", "No quadrupole coupling is given as a value, since the f shell may be partly filled, and this calculation can't be relied on for which of its orbitals are filled.", "No hyperfine field is given, since at Np it usually comes mostly from the 5f electrons' orbital moment, which needs spin–orbit coupling.", "The remaining notes are on the crystal's structure and ground state.", "The magnetic order is undecided, since the lowest states are too close to rank with confidence.", "The electrons with a U may settle in several states, and this is the lowest that a search found in this cell."]}, "run_times": {"this_property": ["r²SCAN single point (18 atoms, 32 k-points, spin-polarised): 68 s on 4 vCPUs (Intel Xeon).", "r²SCAN single point (18 atoms, 75 k-points, spin-polarised): 41 s on 16 vCPUs (Intel Xeon).", "r²SCAN single point with electric field gradients (18 atoms, 75 k-points, spin-polarised, 800 eV cutoff): 69 s on 16 vCPUs (Intel Xeon).", "Together these used 34 vCPU-minutes."]}}